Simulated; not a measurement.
{"formula": "Ga2SnSe4", "space_group": "Cccm", "property": "point defect", "of": {"defect": "Se vacancy", "site": ["Se", "8l", 0.2325, 0.9227, 0]}, "method": {"name": "HSE06 supercell at one k-point, with the atoms held where r²SCAN+rVV10 left them after a search in PBEsol, and corrected for its size", "program": "VASP 6.6.1, with our DFT code for the band gap and the permittivities, and pydefect 0.10.1 for the correction", "known_error": "Seven anion vacancies' levels were 0.5 eV from measured ones on average."}, "notes": ["Only the nearest neighbours are listed, so longer bonds may be left out.", "The remaining notes are on the crystal's structure and ground state.", "The gap in r²SCAN+rVV10 is typically 20 to 30% too narrow, by our tests."], "caution": "Some of these results are doubtful; see the notes after them.", "values": {"host_band_gap_eV": 2.02, "stable_charges": [2, 0], "further_charges_may_be_stable": true, "transition_levels": [{"charges": "+2/0", "above_valence_band_eV": 0.99, "below_conduction_band_eV": 1.03}]}, "structure": {"cell": {"a": 6.26, "b": 10.628, "c": 10.673}, "sites": [["Ga", "8l", 0.0017, 0.2622, 0], ["Sn", "4a", 0, 0, 0.25], ["Se", "8k", 0.25, 0.25, 0.1736], ["Se", "8l", 0.2325, 0.9227, 0]], "relaxed_in": "r²SCAN+rVV10", "starting_structure": "a calculated one from the Alexandria database"}, "ground_state": {"method": "r²SCAN+rVV10", "program": "our DFT code", "energy_above_hull_meV_per_atom": 38, "magnetic_order": "none"}, "notes_on_the_results": {"notes": ["The perfect crystal gains by a distortion that a defect or a carrier set off in another calculation, so it is probably unstable at 0 K, and these numbers are for the undistorted form.", "Charges from +2 to 0 were calculated, in a supercell of 56 atoms whose images lie 12.3 Å apart. There, at one mean-value k-point, away from Γ, VASP relaxed nine defect structures with PBEsol, and then, with r²SCAN+rVV10, the best at each charge that the defect held. A relaxation stops, often at its first step in the second functional, once it is predicted to gain under 4 meV more in the first or 8 meV in the second, and that gain is counted. One that runs out of steps may have up to 50 meV left. The size correction (after Kumagai and Oba) uses a static permittivity taken as 75 to over 200 by axis. In our DFT code's perturbation theory with r²SCAN a polar vibration is imaginary, at 39i cm⁻¹, so the crystal has no static permittivity of its own, and that vibration is taken as real and very soft. Of two sites it is on the one that is lowest at a charge of +2, by 0.10 eV in PBEsol. Its other charges were started only there, and on another site its levels may differ.", "VASP then ran HSE06 on three of the defect's structures and on the perfect cell, with the atoms held. Those are the states that were stable in r²SCAN or might become so, and the hybrid hasn't tested any other charge. The valence-band top is the perfect cell's highest level, moved by r²SCAN's step from its k-point to the true top, and the gap of 2.0 eV is HSE06's by our DFT code. These values leave out spin–orbit coupling, which narrows the ground state's gap by 0.03 eV.", "As the Fermi level rises through the gap, the defect's charge goes from +2 to 0. (+2/0) lies 0.99 eV above the valence-band top and 1.03 eV below the conduction-band bottom. It takes more than one electron at once (negative U), and there the charge +1 lies 0.86 eV higher. No negative state was found to be stable in the gap.", "Counting from the valence-band top, the study from r²SCAN+rVV10's energies, in the same gap, has (+2/0) at 0.79 eV.", "At a charge of +2, one Ga atom nearby moves 1.1 Å away from the site, and then has 4 Se at 2.34 to 2.58 Å, while one other Ga atom moves 0.6 Å away from the site. At a charge of 0, its 2 nearest Ga (at first 2.40 to 2.45 Å away) move by 0.3 to 0.5 Å inwards.", "No run was made at a negative charge, since the search stops where PBEsol shows no level of the defect's own for more electrons, so such a state isn't ruled out. Not every starting structure settled in the search for a distortion that traps an electron at a charge of +2, so a lower state at a charge of +1 may have been missed."]}, "run_times": {"this_property": ["Our DFT code, r²SCAN single point, 2 runs (14 atoms): 9 s (32 k-points) and 16 s (108 k-points) on 4 vCPUs (AMD EPYC).", "Our DFT code, r²SCAN single point with band energies (14 atoms, 32 k-points, bands at 55 k-points): 11 s on 16 vCPUs (AMD EPYC).", "Our DFT code, r²SCAN single point with band energies, 2 runs (14 atoms): 22 s (75 k-points, bands at 4 k-points) and 31 s (32 k-points, bands at 32 k-points) on 4 vCPUs.", "Our DFT code, HSE06 single point with band energies (14 atoms, 32 k-points, bands at 4 k-points): 2.0 min on 16 vCPUs (AMD EPYC).", "Our DFT code, r²SCAN DFPT Γ-point phonons, permittivity and Born charges with their ground state (14 atoms, 48 k-points, 144-point k-mesh for the density and further k-points of its own for the field's response): 2.0 min on 16 vCPUs (AMD EPYC).", "pydefect, finite-size charge corrections, 12 runs: 2 to 3 s each on 4 vCPUs (AMD EPYC), summing to 32 s.", "Its runs, timed or not, include those on the perfect crystal, and the semilocal search for the defect's structures."]}}